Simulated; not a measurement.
{"what": "The passage of one Br atom through monolayer 1H-WSe₂ with one Se vacancy in the upper face.", "series": ["Non-metal atoms through monolayer 1H-WSe₂ with one Se vacancy in the upper face (the atom changes)", "Br atoms through openings in monolayer 1H-WSe₂ (the opening changes)", "Br atoms through sheets with one chalcogen vacancy in the upper face (the sheet changes)"], "method": "Plane-wave PAW DFT in VASP 6.6.1, with Gaussian smearing of 0.01 eV, and a correction of the energy for the cell's dipole. Structures, and every value that names no other method, are from r²SCAN+rVV10 on Γ alone, at its own lattice constant. Structures, paths and vibrations are on quicker settings (450 eV, coarser grids and softer datasets), and the values under energies are single points at 500 eV. At each minimum and top the next lower total moment was tried too. So was the next higher, if the free guest and the empty sheet have that much, if moments were opposed, or if the gap for turning a spin was under 1.2 eV. Where a low-lying state had two or more unpaired electrons on separate atoms, one start with those opposed was tried as well. The values of HSE06+D3(BJ), rev-vdW-DF2, RPBE+D3(0) are single points at those structures, from r²SCAN+rVV10's lowest spin state and any of another total within 0.4 eV, and not their own minima or saddles. D3 is added by the library dftd3, with no three-body term. Each value under energies includes the change that r²SCAN+rVV10 gave on a shifted 2×2 k-mesh. The periodic cell is neutral, with one guest, and the sheet free-standing, with no substrate or field. Spin is collinear, with no spin–orbit coupling. Energies are static, with no zero-point or thermal terms, except where they say so.", "search": "The learned potential PET-MAD-S 1.6 proposed the structures: it dropped the atom on up to ten spots of each face (or of one, where they're alike) and put it at 16 random places in the sheet, all within 2.5 Å of the defect's middle, and relaxed 14 ways through, of which 3 had their minima relaxed in DFT. The minima and tops given here were then relaxed in r²SCAN+rVV10, with every atom free and the cell fixed, by our own optimiser. A hop's images were roughly relaxed across it, each with a spring to its proposed place, and its saddle was then converged with no spring. A saddle's order was tested only in the guest's own vibrations. The atom was also dropped into the widest channel in r²SCAN+rVV10 itself, and straight over the potential's best landing if that lay within the sheet and no other drop had reached it. The path is the lowest over all those hops, which may be joined through copies by symmetry. Hops that looked far lower than the highest weren't climbed. No path was tried on which the atom stays behind in place of one of the sheet's, or carries one away, so a lower route may exist.", "lab_check": "This kind missed its only measured barrier: r²SCAN+rVV10 gives 4.2 eV for H through flat graphene, four times the 1.0 eV that one lab infers for it (Sun et al., arXiv:1912.09220), perhaps of another process. H's binding to graphene is within 3% of a value inferred from its lifetime on graphite, and Si's bond in graphene's vacancy within 4% of its imaged length. Six of seven observed sites or moments are right. The exception is H on h-BN, which is seen on B in a thin film, and here rests unbonded. Nothing is checked for the chalcogenides, or for a barrier at a defect.", "known_errors": "The search can miss a lower path or minimum. Two random cases that were searched again, harder and from another seed, gave the same within 1 meV, which is too few to say how often. The cell's size is still untested for atoms. The other functionals are at the main one's lattice constant, so part of their spread is strain. In graphene and h-BN, RPBE gains about 0.8 eV for each Å by which the sheet's bonds lengthen in all, which can be most of a low barrier, and rev-vdW-DF2 a third of that. ", "definitions": "A minimum counts if the guest has pulled none of the sheet's atoms from its place and lies within 3.3 Å of the defect's axis, or else only where no other was found. A landing is the lowest such one that an atom dropped from that side relaxed into, which can lie within the sheet, or any lower one on the paths at over 2.2 Å from the middle on that side, if the way from there has the same top, or one that it slides on into, over humps of under 0.1 eV. A barrier is the path's top over that landing, so it leaves out the energy to get away again afterwards. The binding energy is the free atom's and the empty sheet's, less that of the deepest minimum that counts, which needn't lie on the path. A height is over the sheet's middle plane, as that lies about the atom.", "doubts": ["Some of these results are doubtful; see the notes after them."], "empty_sheet": {"cell": "W27Se53", "lattice_constant_A": 3.304, "faces_are_alike": false, "widest_straight_channel_radius_to_the_nuclei_A": 1.82, "cell_moment_muB": 0, "gap_between_the_cells_levels_at_Γ_eV": {"r²SCAN+rVV10": 1.35, "HSE06+D3(BJ)": 1.74}, "about": "It was relaxed from the lowest form that an earlier search, in our DFT code, had found from starts near the plain cut. One whose atoms have hopped to other sites could be lower.", "largest_move_as_the_opening_relaxed_A": 0.2}, "free_atom_moment_muB": {"r²SCAN+rVV10": 1.0, "HSE06+D3(BJ)": 1.0, "rev-vdW-DF2": 1.0, "RPBE+D3(0)": 1.0}, "outcome": "In r²SCAN+rVV10 the top lies 5.0 eV over the free atom, so a landed atom leaves the sheet more easily than it passes, unless leaving has as high a barrier, which wasn't calculated. From above the atom first stopped at a height of 1.9 Å, but a way with no hump of over 0.1 eV leads on from there to a minimum that is 0.13 eV lower, in r²SCAN+rVV10 on the quicker settings. So that minimum is taken as the landing.", "energies": {"barrier_from_above_eV": {"r²SCAN+rVV10": 7.42, "HSE06+D3(BJ)": 7.69, "rev-vdW-DF2": 6.94, "RPBE+D3(0)": 7.02}, "barrier_from_below_eV": {"r²SCAN+rVV10": 5.82, "HSE06+D3(BJ)": 5.68, "rev-vdW-DF2": 5.5, "RPBE+D3(0)": 5.88}, "binding_energy_eV": {"r²SCAN+rVV10": 2.46, "HSE06+D3(BJ)": 2.9, "rev-vdW-DF2": 2.44, "RPBE+D3(0)": 2.05}, "top_over_the_free_atom_eV": {"r²SCAN+rVV10": 4.96, "HSE06+D3(BJ)": 4.78, "rev-vdW-DF2": 4.5, "RPBE+D3(0)": 4.97}, "deepest_minimum_over_half_a_molecule_of_Br₂_eV": {"r²SCAN+rVV10": -1.3, "HSE06+D3(BJ)": -1.75, "rev-vdW-DF2": -1.2, "RPBE+D3(0)": -0.94}, "top_over_half_a_molecule_of_Br₂_eV": {"r²SCAN+rVV10": 6.12, "HSE06+D3(BJ)": 5.93, "rev-vdW-DF2": 5.74, "RPBE+D3(0)": 6.08}, "deepest_minimum_over_an_adatom_on_the_perfect_sheet_eV": {"r²SCAN+rVV10": -1.63, "HSE06+D3(BJ)": -2.05, "rev-vdW-DF2": -1.47, "RPBE+D3(0)": -1.16}, "top_over_an_adatom_on_the_perfect_sheet_eV": {"r²SCAN+rVV10": 5.78, "HSE06+D3(BJ)": 5.64, "rev-vdW-DF2": 5.48, "RPBE+D3(0)": 5.86}}, "agreement": {"barrier_from_above": "The 4 functionals span 0.75 eV (10% of r²SCAN+rVV10's value), and agree on the sign.", "binding_energy": "The 4 functionals span 0.85 eV (35% of r²SCAN+rVV10's value), and agree on the sign.", "top_over_the_free_atom": "The 4 functionals span 0.47 eV (9% of r²SCAN+rVV10's value), and agree on the sign."}, "the_guest's_vibrations_per_cm": {"about": "Harmonic, and negative where imaginary. The sheet is held still, so the top's lowest, which is taken as the one along the path, can be real. Those under about 100, or 200 for H, are within the noise.", "at_the_landing_from_above": [117, 134, 173], "at_the_top": [59, 117, 262]}, "what_zero_point_energy_would_add_to_the_barrier_eV": 0.0, "rates": {"about": "Passages a second of an atom at the upper landing, by harmonic transition-state theory with no tunnelling: the prefactor times exp(−barrier/kT). The prefactor has only the guest's own vibrations and zero-point energy, with the sheet held still and soft or imaginary modes taken as at least 50 cm⁻¹, so it's rough, by a factor of ten or more. It leaves out getting away on the far side, and the atom's leaving, pairing or etching the sheet by easier ways.", "at_25_C": {"log10_of_the_prefactor_per_s": 12.4, "log10_of_the_rate_per_s": {"r²SCAN+rVV10": -113.0, "HSE06+D3(BJ)": -117.6, "rev-vdW-DF2": -104.9, "RPBE+D3(0)": -106.2}, "spread_in_decades": 12.7}, "at_400_C": {"log10_of_the_prefactor_per_s": 12.4, "log10_of_the_rate_per_s": {"r²SCAN+rVV10": -43.1, "HSE06+D3(BJ)": -45.2, "rev-vdW-DF2": -39.5, "RPBE+D3(0)": -40.1}, "spread_in_decades": 5.6}}, "landing_from_above": {"height_A": 1.77, "nearest_neighbours_A": {"W": [2.61, 2.66, 2.68]}, "moment_in_the_guest's_paw_sphere_muB": 0.04, "guest_bader_charge_e": -0.46, "largest_move_of_a_sheet_atom_A": 0.29, "cell_moment_muB": {"r²SCAN+rVV10": 1.0, "HSE06+D3(BJ)": 1.0, "rev-vdW-DF2": 1.0, "RPBE+D3(0)": 1.0}, "largest_opposed_moments_in_the_atoms'_spheres_muB": {"r²SCAN+rVV10": [0.38, -0.09], "HSE06+D3(BJ)": [0.45, -0.14]}, "gap_between_the_cells_levels_at_Γ_eV": {"r²SCAN+rVV10": 0.19, "HSE06+D3(BJ)": 0.58}}, "landing_from_below": {"height_A": -4.37, "nearest_neighbours_A": {"Se": [2.75]}, "moment_in_the_guest's_paw_sphere_muB": 0.35, "guest_bader_charge_e": -0.36, "largest_move_of_a_sheet_atom_A": 0.08, "cell_moment_muB": {"r²SCAN+rVV10": 1.0, "HSE06+D3(BJ)": 1.0, "rev-vdW-DF2": 1.0, "RPBE+D3(0)": 1.0}, "gap_between_the_cells_levels_at_Γ_eV": {"r²SCAN+rVV10": 0.56, "HSE06+D3(BJ)": 0.94}}, "top_of_the_path": {"height_A": -1.89, "nearest_neighbours_A": {"Se": [2.48], "W": [2.49, 2.89, 2.9]}, "moment_in_the_guest's_paw_sphere_muB": 0.01, "guest_bader_charge_e": -0.37, "largest_move_of_a_sheet_atom_A": 1.78, "sheet_bonds_opened": ["Se–W from 2.50 to 4.79 Å"], "cell_moment_muB": {"r²SCAN+rVV10": 1.0, "HSE06+D3(BJ)": 1.0, "rev-vdW-DF2": 1.0, "RPBE+D3(0)": 1.0}, "gap_between_the_cells_levels_at_Γ_eV": {"r²SCAN+rVV10": 0.39, "HSE06+D3(BJ)": 0.7}, "energy_of_deforming_the_sheet_alone_eV": 6.64}, "path": {"about": "From above to below, in r²SCAN+rVV10 on the quicker settings and the coarser mesh. Energies count from the landing from above, and the images' include the smearing's entropy. Images are only roughly relaxed, on springs, and can lie a few per cent over a saddle. Of two humps in a hop that mirror each other only one was climbed.", "steps": [{"minimum_eV": 0.0, "height_A": 1.77, "nearest_neighbours_A": {"W": [2.61, 2.66, 2.68]}}, {"hop": "climbed", "top_eV": 7.39, "images_height_A": [1.77, 1.5, 1.31, 1.19, 0.71, 0.21, -0.36, -0.81, -1.15, -1.89, -2.02, -2.4, -2.71, -3.15, -3.58, -3.86, -4.15, -4.28, -4.27, -4.29, -4.37], "images_eV": [0.0, 0.79, 2.6, 2.95, 3.71, 4.76, 5.58, 6.6, 7.02, 7.39, 7.34, 6.46, 5.62, 5.1, 4.22, 2.85, 1.94, 1.76, 1.76, 1.72, 1.67], "images_cell_moment_muB": [1.0, 1.0, 1.0, 1.0, 1.0, 1.0, 1.0, 1.0, 1.0, 1.0, 1.0, 1.0, 1.0, 1.0, 1.0, 1.0, 1.0, 1.0, 1.0, 1.0, 1.0]}, {"minimum_eV": 1.67, "height_A": -4.37, "nearest_neighbours_A": {"Se": [2.75]}}], "crosses_this_far_from_the_axis_A": 0.8, "higher_paths_tops_eV": [7.97]}, "structures": {"about": "Cartesian positions in Å, from r²SCAN+rVV10, of the guest and then of 24 of the sheet's atoms about its way.", "cell": [[14.869, 8.585, 0.0], [-14.869, 8.585, 0.0], [0.0, 0.0, 17.0]], "empty": ["W 3.27 -1.89 -0.04", "W 1.53 0.89 -0.10", "Se 3.18 0.00 1.61", "Se 3.29 0.02 -1.70", "Se -4.94 2.85 1.68", "W -1.53 0.89 -0.10", "Se 0.00 0.00 -1.87", "W -3.29 3.79 0.00", "Se -1.59 2.75 1.61", "Se -1.66 2.84 -1.70", "W 0.00 3.77 -0.04", "Se 1.59 2.75 1.61", "Se 1.66 2.84 -1.70", "W 3.29 3.79 0.00", "W -1.64 -4.75 0.00", "W -3.27 -1.89 -0.04", "Se -1.59 -2.76 1.61", "Se -1.62 -2.86 -1.70", "W 0.00 -1.77 -0.10", "Se 1.59 -2.76 1.61", "Se 1.62 -2.86 -1.70", "W -4.93 0.96 0.00", "Se -3.18 0.00 1.61", "Se -3.29 0.02 -1.70"], "landing_from_above": ["Br -0.01 0.00 1.77", "W 3.29 -1.90 0.01", "W 1.75 0.96 -0.01", "Se 3.33 -0.01 1.69", "Se 3.32 0.00 -1.68", "Se -4.97 2.86 1.66", "W -1.74 0.97 0.00", "Se 0.00 0.02 -1.58", "W -3.31 3.81 0.00", "Se -1.67 2.88 1.67", "Se -1.66 2.86 -1.66", "W -0.01 3.81 0.00", "Se 1.67 2.87 1.66", "Se 1.66 2.86 -1.66", "W 3.31 3.81 0.00", "W -1.65 -4.77 0.01", "W -3.29 -1.90 0.01", "Se -1.67 -2.88 1.68", "Se -1.64 -2.86 -1.65", "W 0.00 -1.95 0.03", "Se 1.67 -2.88 1.68", "Se 1.64 -2.86 -1.65", "W -4.96 0.95 0.00", "Se -3.33 -0.01 1.69", "Se -3.32 0.00 -1.68"], "landing_from_below": ["Br 0.00 0.82 -4.41", "W 3.26 -1.88 -0.04", "W 1.57 0.91 -0.10", "Se 3.19 0.01 1.62", "Se 3.30 0.02 -1.71", "Se -4.94 2.85 1.67", "W -1.57 0.91 -0.10", "Se 0.00 0.01 -1.79", "W -3.29 3.80 0.01", "Se -1.60 2.77 1.62", "Se -1.67 2.85 -1.71", "W 0.00 3.77 -0.04", "Se 1.60 2.77 1.62", "Se 1.67 2.85 -1.71", "W 3.29 3.80 0.01", "W -1.64 -4.75 0.01", "W -3.26 -1.88 -0.04", "Se -1.59 -2.77 1.62", "Se -1.63 -2.87 -1.70", "W 0.00 -1.82 -0.09", "Se 1.59 -2.77 1.62", "Se 1.63 -2.87 -1.70", "W -4.93 0.95 0.00", "Se -3.19 0.01 1.62", "Se -3.30 0.02 -1.71"], "top_of_the_path": ["Br -0.75 0.43 -2.00", "W 3.44 -1.99 -0.20", "W 1.77 0.59 -0.57", "Se 3.18 -0.07 1.39", "Se 3.72 -0.08 -1.89", "Se -5.01 2.89 1.80", "W -2.06 1.19 -0.03", "Se 1.25 -0.72 -2.92", "W -3.38 3.91 0.13", "Se -1.69 2.91 1.74", "Se -1.88 3.09 -1.69", "W -0.14 3.80 -0.05", "Se 1.47 2.43 1.32", "Se 1.57 2.84 -1.82", "W 3.21 3.73 -0.05", "W -1.62 -4.65 -0.05", "W -3.36 -1.78 -0.05", "Se -1.37 -2.49 1.32", "Se -1.67 -2.78 -1.81", "W 0.37 -1.83 -0.57", "Se 1.66 -2.72 1.39", "Se 1.93 -3.19 -1.89", "W -5.08 0.97 0.13", "Se -3.37 0.01 1.74", "Se -3.61 0.08 -1.69"]}, "notes_on_the_results": {"doubts": ["Another proposed path gave no reliable top, and could be lower."]}, "run_times": ["r²SCAN+rVV10 relaxations of the perfect sheet's unit in VASP, at eight lattice constants (3 atoms): 619 s on 32 vCPUs (AMD EPYC).", "r²SCAN+rVV10 relaxation in VASP, with any trials of other spin states, 11 runs (80 to 81 atoms): 667 to 7,605 s each on 32 vCPUs (AMD EPYC, Intel Xeon).", "a search for resting places and paths, by the learned potential PET-MAD-S 1.6 (81 atoms): 1,404 s on 8 vCPUs (AMD EPYC).", "r²SCAN+rVV10 relaxation of one image across its path, in VASP, 124 runs (81 atoms): 1,053 to 13,269 s each on 16 vCPUs (AMD EPYC, Intel Xeon).", "r²SCAN+rVV10 search for a saddle in VASP, with the guest's vibrations and any trials of other spin states there, 2 runs (81 atoms): 6,844 to 8,753 s each on 32 vCPUs (AMD EPYC, Intel Xeon).", "r²SCAN+rVV10 search for a saddle in VASP, which didn't settle, 4 runs (81 atoms): 5,542 to 18,935 s each on 32 vCPUs (AMD EPYC).", "single points in VASP, with any trials of other spin states, by r²SCAN+rVV10, rev-vdW-DF2, RPBE+D3(0), 5 runs (1 to 81 atoms): 843 to 15,449 s each on 16 vCPUs (AMD EPYC, Intel Xeon).", "single points in VASP, with any trials of other spin states, by r²SCAN+rVV10, HSE06+D3(BJ), 4 runs (80 to 81 atoms): 3,101 to 8,609 s each on 32 vCPUs (AMD EPYC).", "single points in VASP, with any trials of other spin states, by r²SCAN+rVV10 (80 atoms): 2,662 s on 16 vCPUs (AMD EPYC).", "the guest's vibrations by finite differences, in r²SCAN+rVV10, in VASP (81 atoms): 4,547 s on 16 vCPUs (Intel Xeon).", "single points of the free guest in VASP, with no result as it ran out of memory: 551 s on 8 vCPUs (AMD EPYC).", "single points in VASP, with any trials of other spin states, by r²SCAN+rVV10, HSE06+D3(BJ), 2 runs (1 to 2 atoms): 177 to 1,057 s each on 8 vCPUs (AMD EPYC, Intel Xeon).", "single points in VASP, with any trials of other spin states, by r²SCAN+rVV10 (1 atoms): 458 s on 8 vCPUs (AMD EPYC).", "r²SCAN+rVV10 relaxation in VASP, with any trials of other spin states (2 atoms): 178 s on 8 vCPUs (AMD EPYC).", "single points in VASP, with any trials of other spin states, by r²SCAN+rVV10, rev-vdW-DF2, RPBE+D3(0) (2 atoms): 477 s on 8 vCPUs (AMD EPYC)."]}